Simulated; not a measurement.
{"formula": "YTiAu6", "space_group": "Pmm2", "property": "magnetic ground state among collinear orders", "method": {"name": "r²SCAN", "program": "dft", "known_error": "On metals with no moment on V to Ni or in an f shell in our tests, it told rightly whether a magnet has a net moment or is an antiferromagnet in 4 of 7, gave moments to 7 of 18 that have no magnetic order, and made weak magnets' moments several times too large. Its competing phases and elements may have used any of our builds. Put on one zero, their energies agreed within 0.13 meV per atom in nine of ten, but about one magnetic run in fifty ended in another state."}, "notes": ["The moments are spins alone, and a site's is that within a sphere whose radius is about 0.4 of its atom's shortest bond.", "The values with spin–orbit coupling rest on a further run, with no atom moved and the spins started along c. All the others leave it out.", "r²SCAN can give a metal moments that are too large, or that the real one lacks, and can choose the wrong order."], "caution": "Some of these results are doubtful; see the notes after them.", "values": {"magnetic_order": "antiferromagnetic", "kind_of_order_is_decided_in_this_method": false, "net_moment_μB_per_formula_unit": 0.0, "site_moments_μB": {"Ti": [0.57, -0.57]}, "with_spin_orbit": {"sizes_of_spin_moments_μB": {"Ti": 0.42}}, "without_it_on_the_same_k_points": {"sizes_of_spin_moments_μB": {"Ti": 0.51}}, "list_of_orders": [{"order": "the ground state's order (spins opposed in all of the Ti–Ti pairs at 4.83 Å, all at 4.97 Å and none at 6.12 Å)", "energy_meV_per_magnetic_atom": -6.0}, {"order": "spins opposed in none of the Ti–Ti pairs at 4.83 Å, all at 4.97 Å and none at 6.12 Å", "energy_meV_per_magnetic_atom": -1.8}, {"order": "parallel spins (0.5 μB on Ti)", "energy_meV_per_magnetic_atom": 0}, {"order": "spins opposed in all of the Ti–Ti pairs at 4.83 Å, none at 4.97 Å and none at 6.12 Å (0.4 μB on Ti)", "energy_meV_per_magnetic_atom": 6.2}]}, "structure": {"cell": {"a": 4.826, "b": 6.134, "c": 4.962}, "sites": [["Y", "1a", 0, 0, 0], ["Ti", "1d", 0.5, 0.5, 0.3201], ["Au", "1b", 0, 0.5, 0.0129], ["Au", "1c", 0.5, 0, 0.3452], ["Au", "2g", 0, 0.2679, 0.4983], ["Au", "2h", 0.5, 0.2654, 0.8296]], "relaxed_in": "r²SCAN", "starting_structure": "a calculated one from the Open Quantum Materials Database"}, "ground_state": {"method": "r²SCAN", "program": "dft", "energy_above_hull_meV_per_atom": 30}, "notes_on_the_results": {"notes": ["By their coarse meshes of k-points, the list's energies can be several meV off.", "The magnetic order is undecided, since the lowest states are too close to rank with confidence. One of them has a net moment of 0.6 μB per formula unit, and the values are for another. Spins are opposed in all of the Ti–Ti pairs at 4.83 Å and in all at 4.96 Å. The spins form alternating (101) layers, 3.5 Å apart.", "This is the lowest state found from ten collinear starts. The list's distances and energies, per Ti, are from rougher runs with fewer k-points, on the structure relaxed from parallel spins. With the two compared states relaxed and with the full k-points, this state lies 1.9 meV per Ti below parallel spins. The list leaves out further states, from +14.3 up."]}}